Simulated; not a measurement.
{"formula": "Ba2MgSe3", "space_group": "Pnma", "property": "large polarons", "method": {"name": "r²SCAN+rVV10, by Fröhlich's model and Feynman's solution of it, from the band masses, the Born charges and the vibrations at Γ, with the response to a field in r²SCAN", "program": "dft", "known_error": "In our tests on six simple semiconductors and halides, the electrons' coupling lay within 20% of the value that follows from measurements in five (listed by Devreese, arXiv:cond-mat/0004497) and was half of it in CuCl (whose measured phonon we took from memory), and holes, edges of d or f bands and compounds of Pb, Bi or Po weren't tested."}, "notes": ["Spin–orbit coupling is left out. Where an edge is made of the levels of Se, other than s levels, it can change that carrier's mass severalfold, and the other values change with the mass.", "Masses are in electron masses, at the polar phonons' energy from each band edge, and α is the Fröhlich coupling. The model leaves out short-range forces, which can trap a carrier whatever its α.", "The remaining notes are on the crystal's structure and ground state.", "The gap in r²SCAN+rVV10 is typically 20 to 30% too narrow, by our tests."], "values": {"electron_frohlich_coupling": 1.84, "electron_polaron_binding_meV": 43, "electron_polaron_mass_m_e": 0.66, "hole_frohlich_coupling": 2.59, "hole_polaron_binding_meV": 62, "hole_polaron_mass_m_e": 1.7, "mean_longitudinal_polar_phonon_meV": 23}, "structure": {"cell": {"a": 9.201, "b": 4.477, "c": 17.824}, "sites": [["Ba", "4c", 0.08, 0.25, 0.2137], ["Ba", "4c", 0.2363, 0.25, 0.9563], ["Mg", "4c", 0.1247, 0.25, 0.6319], ["Se", "4c", 0.0066, 0.25, 0.4018], ["Se", "4c", 0.1822, 0.25, 0.7728], ["Se", "4c", 0.3762, 0.25, 0.5723]], "relaxed_in": "r²SCAN+rVV10", "starting_structure": "a calculated one from the Alexandria database"}, "ground_state": {"method": "r²SCAN+rVV10", "program": "dft", "energy_above_hull_meV_per_atom": 0, "magnetic_order": "none"}, "notes_on_the_results": {"notes": ["ε∞ is 5.01 and ε₀ is 11.1, and 1/ε∞ − 1/ε₀, as a mean over directions, is 0.109. The longitudinal polar modes that screen most lie between 17 and 38 meV.", "Electrons, at Γ: the conductivity mass is 0.46, and α uses ⟨√m⟩² = 0.46. Summed over the polar modes, α is 1.84, and with a mean phonon of 23 meV the length √(ħ/2mω) is 18.9 Å. The polaron is bound by 43.3 meV, and its mass is 0.66.", "Holes, at Γ: the conductivity mass is 0.85, and α uses ⟨√m⟩² = 0.94. Summed over the polar modes, α is 2.59, and with a mean phonon of 23 meV the length √(ħ/2mω) is 13.2 Å. The polaron is bound by 62.3 meV, and its mass is 1.7. With the band's anisotropy, the coupling adds to the polaron's mass, to first order, as α = 3.40 would in a round band. By direction and band, the masses run from about 0.28 to 3.3 or more, so one mass stands for them only roughly. The band is no ellipsoid, and by a rough estimate its warping could change the polaron's mass by a tenth to a fifth.", "Each band within 0.12 eV of an edge is calculated out to 0.4 Å⁻¹ from it, and interpolated smoothly between the calculated directions. The conductivity mass is from the carriers' mean squared speed in those bands, by Boltzmann's weights. Their kT is set to two fifths of the phonons' energy, so that a parabolic band's current would be carried at that energy.", "For the coupling and the range of masses, a band is taken as a parabola in each direction, which understates α and the polaron's mass where it flattens further out. Where it doesn't reach the phonons' energy, the parabola is fitted where it comes nearest to that, and is rough. In the coupling, a split-off band counts by its Boltzmann factor at 300 K, or is left out if it's over 0.04 eV away and flat in some direction. A polaron's mass is the conductivity mass times the factor that Feynman's whole solution gives for the ellipsoid that best fits its band."]}, "run_times": {"this_property": ["r²SCAN+rVV10 finite-difference Γ-point phonons with their ground state (24 atoms, 30 k-points): 3.4 min on 16 vCPUs (AMD EPYC).", "r²SCAN DFPT permittivity and Born charges with their ground state (24 atoms, 30 k-points, further k-points of its own for the field's response): 92 s on 16 vCPUs (Intel Xeon).", "r²SCAN+rVV10 single point with band energies (24 atoms, 12 k-points, bands at 56 k-points): 50 s on 16 vCPUs (Intel Xeon).", "Together these used 93 vCPU-minutes."]}}